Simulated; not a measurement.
{"material": "amorphous SiO₂/largely crystalline HfO₂ with an oxide layer of 50% Na and 50% Nb", "family": "dipole layers between amorphous silica and largely crystalline hafnia", "design": {"dopant": "Na", "codopant": "Nb", "share": 50}, "added_cations_1e14_per_cm2": {"Na": 3.63, "Nb": 3.63}, "method": "Learned potentials made this structure. NEP89 quenched the two films, and PET-MAD relaxed them, and then, with every mass set to 25 u, melted the middle of the stack at 5000 K, held it at 3200 K for 4.5 ps, cooled it to 1400 K in 9 ps and then to 100 K, and relaxed it. r²SCAN at 500 eV (PAW, Γ point, dipole correction) then relaxed it for up to 12 steps, towards 0.12 eV/Å. Atoms tagged 0 stayed where the potentials put them, and those tagged 2 moved as one body. The undoped stacks' and crystalline oxides' values were calculated beforehand in the DFT code, with the same PAW files. A threshold shift is the vacuum step of a blank, which is the same stack with a layer of HfO₂, less this stack's.", "check_against_measurements": "This method missed its check: for six elements, differences between mean shifts were 0.32 V off, where 0.25 was allowed and predicting no change gives 0.44. That supports a large change's direction, and not its size. The other quantities are unchecked. No measured shift was compared for Na. No measured shift was compared for Nb.", "limits": "There is no silicon channel, gate metal or fixed charge, and the layer was put at the interface by hand. The potentials have no explicit long-range electrostatics. PET-MAD's energies favour large dipoles more than r²SCAN's do, so it probably exaggerates differences between layers. The slab's free faces can set its gap. The melt's height is fixed by an assumed volume for each oxide, which the added thickness mostly repeats.", "note": "This is one small glass. Its step scatters from glass to glass by 0.6 to 1.2 V, depending on the layer, so only the mean of many is a prediction. A state's shares are as the DFT code divides it among the atoms, and another division would give other shares.", "zero_of_the_shifts": "The blank only adds HfO₂ to HfO₂, which should shift nothing, yet its vacuum step lies 0.26 ± 0.05 V from that of the stack with no layer, for an unknown cause. So the zero of these shifts is unsure by about that much, and those from the blank were mostly more negative than the measured ones.", "threshold_shift_of_all_cells_V": {"mean": -1.181, "standard_error": 0.086, "cells": 126, "mean_from_the_stack_with_no_layer": -0.92}, "r2SCAN": {"vacuum_step_hafnia_less_silica_eV": -1.256, "slab_gap_eV": 3.8, "highest_filled_state_shares": {"O": 0.94, "Si": 0.04, "Hf": 0.0, "Nb": 0.01, "Na": 0.0}, "lowest_empty_state_shares": {"O": 0.32, "Si": 0.0, "Hf": 0.04, "Nb": 0.63, "Na": 0.01}, "threshold_shift_V": 0.258, "largest_force_left_eV_per_angstrom": 0.098, "dopants": {"Na": {"effective_coordination_number": 3.77, "oxygen_bond_angstrom": 2.415, "share_of_its_oxygens_on_Si": 0.21, "share_of_its_oxygens_on_Hf": 0.57}, "Nb": {"effective_coordination_number": 4.62, "oxygen_bond_angstrom": 1.937, "share_of_its_oxygens_on_Si": 0.17, "share_of_its_oxygens_on_Hf": 0.61}}, "Si_O_Si_bridges": 47, "oxygens_on_one_Si": 3, "O_O_bonds": 0}, "structure_from_the_learned_potentials": {"cell_angstrom": [10.5, 10.5, 29.0], "elements": "O O Si Si Si Si O Si O O O Si O O O O O O O O Si Si Si Si O O O O O O O Si O O O O O O Si O Si O O O Si Si Si Si O O Si Si Si O O O Si O O O O O O Si Si Si O O O O O O Hf O O O Hf O Hf O O Hf Hf O Hf O O O O Hf O Hf Hf O O O O O O O O O O O O O O O O Hf O O Hf Hf O Hf O O O O Hf Hf Hf O Hf Hf Hf Hf O O O O O O Hf O O O O Hf Hf O O Hf Nb O Nb Na Na Na O O Nb O O Na Nb O O O O O O O", "tags": "01000011111001110101001001000010001001101101101111101111101100010011000011211122222122212221112211222121211111121222211212121221121122211211212111111111111111111111", "positions_angstrom": [[1.488, 1.186, 7.055], [3.681, 1.431, 10.037], [5.208, 3.607, 6.399], [2.001, 6.512, 8.62], [0.108, 1.765, 7.75], [2.524, 10.424, 6.829], [0.362, 3.522, 11.13], [8.452, 0.331, 11.982], [3.151, 3.077, 11.874], [4.018, 0.339, 12.401], [6.689, 6.158, 12.205], [10.142, 4.735, 8.049], [2.964, 9.984, 8.348], [9.235, 9.634, 11.086], [4.694, 9.502, 10.269], [5.953, 8.711, 12.564], [0.076, 7.246, 5.256], [7.322, 8.031, 10.505], [6.92, 10.474, 6.268], [7.217, 0.282, 10.85], [5.449, 0.636, 6.602], [6.545, 5.991, 6.541], [3.921, 4.481, 11.546], [3.738, 6.014, 6.264], [5.057, 3.62, 8.015], [6.6, 4.255, 10.31], [7.717, 6.801, 5.785], [5.443, 2.107, 5.922], [2.614, 6.814, 5.431], [1.752, 9.341, 5.897], [2.199, 7.137, 10.104], [5.653, 4.68, 9.079], [9.348, 0.839, 7.24], [1.266, 7.563, 7.624], [9.518, 1.524, 11.892], [9.539, 5.99, 7.229], [3.376, 6.123, 7.849], [3.386, 8.301, 12.246], [9.561, 4.479, 10.89], [9.103, 8.836, 6.37], [4.588, 9.354, 11.881], [0.179, 1.598, 9.372], [10.342, 3.314, 7.269], [7.881, 0.224, 13.513], [6.817, 4.533, 12.005], [9.23, 7.217, 6.185], [3.148, 1.497, 11.566], [7.167, 7.658, 12.075], [4.264, 4.952, 10.031], [9.185, 4.433, 9.315], [0.296, 1.911, 10.971], [4.172, 0.146, 9.227], [2.363, 7.131, 11.717], [8.378, 4.013, 11.853], [9.924, 6.004, 11.294], [0.987, 7.554, 12.522], [10.02, 6.796, 12.702], [7.96, 9.428, 8.465], [1.568, 1.11, 11.605], [2.781, 0.041, 16.313], [6.523, 4.466, 5.973], [3.907, 4.44, 5.836], [3.986, 0.092, 6.082], [7.921, 9.469, 10.071], [1.427, 7.761, 6.007], [8.323, 10.082, 7.038], [5.241, 4.185, 12.452], [2.978, 5.682, 12.187], [5.176, 6.732, 6.074], [1.083, 5.178, 8.66], [6.45, 5.825, 8.191], [5.37, 0.556, 8.221], [7.536, 1.862, 19.583], [2.352, 3.016, 19.708], [7.54, 4.311, 21.922], [10.192, 5.814, 13.979], [5.831, 9.679, 18.386], [7.568, 3.295, 17.952], [7.541, 8.092, 23.301], [0.546, 6.846, 21.72], [4.041, 4.317, 21.932], [5.791, 5.428, 22.205], [4.039, 8.095, 23.307], [8.626, 7.695, 12.891], [5.791, 0.184, 22.214], [0.541, 4.316, 21.931], [9.29, 1.546, 23.694], [5.756, 5.715, 20.06], [2.29, 1.551, 23.701], [4.04, 2.847, 23.325], [5.791, 1.548, 23.692], [0.558, 7.168, 19.575], [7.534, 7.174, 19.661], [2.28, 0.468, 19.997], [2.291, 9.243, 23.738], [2.29, 3.996, 23.744], [4.013, 2.993, 17.65], [0.489, 0.594, 18.045], [9.287, 3.992, 23.743], [0.543, 9.57, 21.922], [4.033, 1.598, 21.738], [3.491, 2.219, 14.966], [2.289, 6.801, 23.685], [1.116, 7.402, 15.638], [7.539, 1.594, 21.736], [9.364, 5.718, 20.051], [0.488, 3.31, 18.044], [4.023, 5.622, 18.128], [7.522, 5.794, 18.232], [5.817, 4.541, 18.32], [7.214, 4.16, 13.854], [4.029, 6.846, 21.721], [9.301, 9.727, 18.3], [0.542, 8.093, 23.306], [5.793, 9.239, 23.733], [2.291, 0.189, 22.219], [7.541, 9.566, 21.915], [2.185, 5.684, 19.94], [5.775, 8.237, 19.869], [4.039, 9.57, 21.922], [2.3, 9.74, 18.285], [0.54, 2.846, 23.326], [4.052, 1.905, 19.666], [9.292, 6.796, 23.673], [0.522, 1.876, 19.591], [9.291, 5.427, 22.205], [2.29, 5.433, 22.21], [4.023, 7.112, 19.57], [5.754, 3.014, 19.724], [5.794, 3.993, 23.744], [9.257, 2.984, 19.854], [2.304, 8.238, 19.818], [5.789, 6.799, 23.672], [0.542, 1.598, 21.739], [7.54, 2.844, 23.322], [0.453, 5.859, 17.913], [9.28, 0.457, 20.02], [9.289, 9.237, 23.731], [4.064, 8.538, 18.036], [9.25, 4.471, 18.413], [9.292, 0.183, 22.214], [8.706, 2.06, 15.559], [7.539, 6.84, 21.718], [2.279, 4.446, 18.22], [0.474, 5.781, 15.79], [4.203, 0.546, 18.236], [7.595, 0.517, 15.462], [7.422, 6.967, 16.254], [0.541, 1.864, 16.126], [2.213, 9.051, 14.56], [0.57, 8.616, 18.05], [9.097, 4.82, 16.247], [4.26, 1.34, 16.271], [7.511, 8.495, 18.021], [6.084, 4.807, 16.257], [4.218, 4.346, 14.751], [7.478, 3.702, 15.567], [5.809, 10.274, 16.153], [5.867, 0.449, 20.084], [1.934, 4.66, 16.057], [6.211, 2.135, 15.688], [9.296, 8.259, 19.796], [8.835, 9.863, 16.161], [7.533, 0.563, 18.051]]}, "structure_after_r2SCAN": {"cell_angstrom": [10.5, 10.5, 29.0], "elements": "O O Si Si Si Si O Si O O O Si O O O O O O O O Si Si Si Si O O O O O O O Si O O O O O O Si O Si O O O Si Si Si Si O O Si Si Si O O O Si O O O O O O Si Si Si O O O O O O Hf O O O Hf O Hf O O Hf Hf O Hf O O O O Hf O Hf Hf O O O O O O O O O O O O O O O O Hf O O Hf Hf O Hf O O O O Hf Hf Hf O Hf Hf Hf Hf O O O O O O Hf O O O O Hf Hf O O Hf Nb O Nb Na Na Na O O Nb O O Na Nb O O O O O O O", "tags": "01000011111001110101001001000010001001101101101111101111101100010011000011211122222122212221112211222121211111121222211212121221121122211211212111111111111111111111", "positions_angstrom": [[1.488, 1.186, 7.055], [3.641, 1.429, 10.013], [5.208, 3.607, 6.399], [2.001, 6.512, 8.62], [0.108, 1.765, 7.75], [2.524, 10.424, 6.829], [0.373, 3.643, 11.085], [8.416, 0.46, 11.858], [3.123, 3.158, 11.751], [3.994, 0.402, 12.381], [6.634, 6.222, 12.15], [10.142, 4.735, 8.049], [2.964, 9.984, 8.348], [9.206, 9.723, 11.041], [4.697, 9.521, 10.274], [5.927, 8.768, 12.559], [0.076, 7.246, 5.256], [7.266, 8.1, 10.473], [6.92, 10.474, 6.268], [7.191, 0.378, 10.727], [5.449, 0.636, 6.602], [6.545, 5.991, 6.541], [3.876, 4.576, 11.492], [3.738, 6.014, 6.264], [5.057, 3.62, 8.015], [6.554, 4.173, 10.308], [7.717, 6.801, 5.785], [5.443, 2.107, 5.922], [2.614, 6.814, 5.431], [1.752, 9.341, 5.897], [2.22, 7.21, 10.055], [5.653, 4.68, 9.079], [9.348, 0.839, 7.24], [1.266, 7.563, 7.624], [9.467, 1.662, 11.795], [9.539, 5.99, 7.229], [3.376, 6.123, 7.849], [3.36, 8.368, 12.23], [9.582, 4.611, 10.808], [9.103, 8.836, 6.37], [4.568, 9.414, 11.882], [0.206, 1.645, 9.365], [10.342, 3.314, 7.269], [7.807, 0.326, 13.348], [6.783, 4.582, 11.965], [9.23, 7.217, 6.185], [3.125, 1.566, 11.54], [7.119, 7.713, 12.031], [4.273, 5.048, 9.992], [9.146, 4.428, 9.265], [0.294, 2.03, 10.942], [4.172, 0.146, 9.227], [2.34, 7.22, 11.663], [8.402, 4.248, 11.778], [9.944, 6.18, 11.041], [0.942, 7.708, 12.38], [10.0, 6.905, 12.49], [7.96, 9.428, 8.465], [1.532, 1.217, 11.638], [2.728, 0.145, 15.91], [6.523, 4.466, 5.973], [3.907, 4.44, 5.836], [3.986, 0.092, 6.082], [7.89, 9.521, 10.047], [1.427, 7.761, 6.007], [8.323, 10.082, 7.038], [5.167, 4.32, 12.415], [2.899, 5.755, 12.129], [5.176, 6.732, 6.074], [1.083, 5.178, 8.66], [6.45, 5.825, 8.191], [5.37, 0.556, 8.221], [7.502, 1.972, 19.152], [2.317, 3.149, 19.318], [7.511, 4.457, 21.488], [10.199, 5.798, 13.647], [5.776, 9.776, 17.963], [7.534, 3.416, 17.563], [7.512, 8.238, 22.867], [0.516, 6.991, 21.286], [4.011, 4.463, 21.498], [5.762, 5.573, 21.772], [4.009, 8.241, 22.873], [8.601, 7.748, 12.8], [5.762, 0.329, 21.78], [0.511, 4.462, 21.498], [9.261, 1.692, 23.26], [5.722, 5.859, 19.643], [2.26, 1.697, 23.267], [4.011, 2.993, 22.891], [5.761, 1.694, 23.258], [0.537, 7.303, 19.162], [7.501, 7.312, 19.239], [2.25, 0.607, 19.565], [2.261, 9.389, 23.304], [2.261, 4.141, 23.311], [3.942, 3.119, 17.253], [0.461, 0.711, 17.626], [9.258, 4.137, 23.309], [0.514, 9.716, 21.488], [4.004, 1.744, 21.304], [3.406, 2.338, 14.603], [2.26, 6.946, 23.251], [1.068, 7.482, 15.259], [7.51, 1.739, 21.302], [9.344, 5.86, 19.639], [0.463, 3.431, 17.639], [3.993, 5.752, 17.715], [7.499, 5.91, 17.839], [5.777, 4.682, 17.939], [7.159, 4.059, 13.615], [3.999, 6.992, 21.287], [9.299, 9.828, 17.887], [0.513, 8.239, 22.872], [5.763, 9.385, 23.299], [2.261, 0.335, 21.785], [7.511, 9.712, 21.481], [2.165, 5.828, 19.528], [5.73, 8.365, 19.458], [4.01, 9.716, 21.488], [2.266, 9.867, 17.853], [0.511, 2.992, 22.892], [4.012, 2.032, 19.241], [9.262, 6.942, 23.239], [0.49, 2.002, 19.164], [9.261, 5.573, 21.771], [2.261, 5.579, 21.776], [3.981, 7.247, 19.149], [5.717, 3.138, 19.307], [5.764, 4.139, 23.31], [9.219, 3.112, 19.443], [2.277, 8.381, 19.4], [5.759, 6.945, 23.238], [0.513, 1.744, 21.305], [7.511, 2.99, 22.888], [0.422, 5.969, 17.526], [9.233, 0.594, 19.583], [9.26, 9.382, 23.297], [4.027, 8.651, 17.612], [9.232, 4.601, 18.033], [9.263, 0.329, 21.781], [8.662, 2.125, 15.347], [7.51, 6.986, 21.284], [2.262, 4.56, 17.831], [0.469, 5.856, 15.437], [4.164, 0.67, 17.813], [7.549, 0.566, 15.285], [7.405, 7.068, 15.819], [0.579, 1.992, 15.688], [2.0, 9.235, 14.192], [0.549, 8.722, 17.626], [9.061, 4.92, 15.886], [4.221, 1.464, 15.877], [7.47, 8.617, 17.62], [6.058, 4.918, 15.902], [4.101, 4.533, 14.603], [7.462, 3.735, 15.344], [5.753, 10.304, 15.789], [5.851, 0.58, 19.64], [1.955, 4.767, 15.694], [6.132, 2.193, 15.459], [9.272, 8.389, 19.379], [8.865, 9.888, 15.8], [7.506, 0.689, 17.576]]}, "run_times": ["melt and quench of 2 cells with the learned potential PET-MAD, 64 runs (164 atoms): 2,143 to 8,063 s each on 4 vCPUs (AMD EPYC, Intel Xeon).", "r²SCAN relaxation, 127 runs (164 atoms): 98 to 1,112 s each on 16 vCPUs (AMD EPYC, Intel Xeon).", "HSE06 single point, 3 runs (164 atoms): 463 to 929 s each on 16 vCPUs (AMD EPYC, Intel Xeon)."]}